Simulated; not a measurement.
{"formula": "CaMnPdAs2", "space_group": "I-4m2", "property": "electric field gradients and quadrupole couplings", "method": {"name": "r²SCAN", "program": "dft", "known_error": "In our tests on 74 crystals, none a known magnet or with a U, 83 quadrupole couplings lay typically 10% from the measured ones, but small ones can be far off, and in four salts with nearly degenerate d orbitals Fe's Mössbauer splittings were mostly 1.6 to 3 times too large."}, "notes": ["The gradients are for atoms at rest. Vzz is the tensor's principal value of largest size. A coupling is the size of eQVzz/h, for the isotope's tabulated quadrupole moment Q (Stone, IAEA, INDC(NDS)-0833, 2021).", "The gradients are those of the magnetic state, whose order, uneven filling of the orbitals or slight distortion can give a site a gradient or an asymmetry that the structure's symmetry forbids. Where it makes a site's atoms differ, the largest is given. An NQR line leaves out the hyperfine field of that order, which would split it.", "The remaining notes are on the crystal's structure and ground state.", "r²SCAN can give a metal moments that are too large, or that the real one lacks, and can choose the wrong order."], "caution": "Some of these results are doubtful; see the notes after them.", "structure": {"cell": {"a": 4.137, "c": 11.257}, "sites": [["Ca", "2a", 0, 0, 0], ["Mn", "2c", 0, 0.5, 0.25], ["Pd", "2d", 0, 0.5, 0.75], ["As", "4e", 0, 0, 0.3815]], "relaxed_in": "r²SCAN", "starting_structure": "a calculated one from the Alexandria database"}, "values": {"sites": {"Ca": {"Vzz_1e21_V_per_m2": -0.28, "asymmetry": 0.0, "isotope": "43Ca", "quadrupole_coupling_size_MHz": 0.277, "highest_NQR_line_MHz": 0.059}, "Mn": {"Vzz_1e21_V_per_m2": 0.61, "asymmetry": 0.0, "isotope": "55Mn", "quadrupole_coupling_size_MHz": 4.89, "highest_NQR_line_MHz": 1.47}, "Pd": {"Vzz_1e21_V_per_m2": null}, "As": {"Vzz_1e21_V_per_m2": 14.2, "asymmetry": 0.63, "Vzz_axis": "along c (towards a neighbouring As)", "isotope": "75As", "quadrupole_coupling_size_MHz": 107, "highest_NQR_line_MHz": 56.8}}}, "ground_state": {"method": "r²SCAN", "program": "dft", "energy_above_hull_meV_per_atom": 88, "magnetic_order": "ferromagnetic"}, "notes_on_the_results": {"notes": ["In 10²¹ V/m², Vzz comes out as +0.98 (asymmetry 0.00) at Pd. That isn't given as a value, since it's what is left of large parts that cancel, on which our codes have disagreed.", "By Löwdin's projections, As's p orbital along the axis of Vzz holds 1.13 electrons, and the two across it 1.40 each on average. These counts move charge from anions to cations, so they compare only between sites with like neighbours, and to about 0.03 electron. In our tests such counts followed large changes of a gradient, but not always those of about 10%.", "At Ca and Mn, a coarser mesh of k-points may change the gradient by up to a quarter, or by 0.04 × 10²¹ V/m² where it is small."]}, "run_times": {"this_property": ["r²SCAN single point with electric field gradients (5 atoms, 4,000 k-points, spin-polarised): 1.9 min on 16 vCPUs (Intel Xeon).", "r²SCAN single point with electric field gradients (5 atoms, 1,944 k-points, spin-polarised): 3.6 min on 4 vCPUs (Intel Xeon).", "r²SCAN single point (5 atoms, 12×12×12 k-mesh, spin-polarised): 71 s on 4 vCPUs (AMD EPYC).", "Together these used 50 vCPU-minutes."]}}